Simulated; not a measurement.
{"formula": "Ba(NH2)2", "space_group": "I4_1/amd", "property": "Bader charges", "method": {"name": "r²SCAN, with Bader's analysis of the density", "program": "our DFT code", "known_error": "In our tests on over 100 crystals, our DFT code's and VASP's mean charges of an element differed by 0.01 e in the median, and by about 0.3 e at most, in perchlorates, where our DFT code's match a calculation with all the electrons."}, "notes": ["A Bader charge is not an oxidation state: in a salt it's usually smaller, and in an alloy it also counts how the atoms share the space.", "Our own script averages the atoms' charges, and gives any maximum of the density on a bond between two like atoms of a non-metal or metalloid to those atoms.", "The remaining notes are on the crystal's structure and ground state.", "The gap in r²SCAN is typically 20 to 30% too narrow, by our tests."], "caution": "The crystal's structure or ground state is in some doubt; see the notes after the results.", "structure": {"origin_choice": 2, "cell": {"a": 5.842, "c": 11.877}, "sites": [["Ba", "4a", 0, 0.75, 0.125], ["N", "8e", 0, 0.25, 0.1098], ["H", "16h", 0, 0.1126, 0.5866]], "relaxed_in": "r²SCAN", "starting_structure": "a calculated one, made by putting other elements into a structure from the Materials Project or the Crystallography Open Database and relaxing it with the learned potential PET-OMat"}, "values": {"mean_charges_e": {"Ba": 1.56, "N": -1.35, "H": 0.28}, "mean_basin_volumes_Å3": {"Ba": 27.5, "N": 21.4, "H": 6.5}}, "ground_state": {"method": "r²SCAN", "program": "our DFT code", "energy_above_hull_meV_per_atom": 16, "magnetic_order": "none"}, "notes_on_the_results": {"notes": ["The basins leave out 5% of the cell, where the density is under 0.001 electrons per bohr³.", "The remaining notes are on the crystal's structure and ground state.", "The crystal lies 16 meV per atom above another structure of this formula, one from our own calculations in space group P-1."]}, "run_times": {"this_property": ["Our DFT code, r²SCAN single point with Bader charges (14 atoms, 200 k-points): 5 s on 4 vCPUs (AMD EPYC)."]}}